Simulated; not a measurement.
{"formula": "Rb2KVH6", "space_group": "Fm-3m", "property": "band gap", "method": {"name": "HSE06, without phonons or spin–orbit coupling", "program": "dft", "known_error": "In our tests on 44 magnetic insulators of 3d metals, HSE06 missed the measured gap, mostly an edge of absorption, by 0.7 eV on average, and was usually too wide."}, "notes": ["HSE06 can open a false gap in a magnetic chalcogenide, pnictide or intermetallic compound of V, Cr, Fe, Co or Ni that is really a metal, or make a real gap far too wide: in one of our tests three times the measured one.", "Excitations within a partly filled d shell can absorb light far below this gap.", "The remaining notes are on the crystal's structure and ground state.", "r²SCAN can choose the wrong magnetic order, or give one to a crystal that really has none."], "caution": "The crystal's structure or ground state is in some doubt; see the notes after the results.", "structure": {"cell": {"a": 8.78}, "sites": [["Rb", "8c", 0.25, 0.25, 0.25], ["K", "4a", 0, 0, 0], ["V", "4b", 0.5, 0.5, 0.5], ["H", "24e", 0.294, 0, 0]], "relaxed_in": "r²SCAN", "starting_structure": "a calculated one from the Alexandria database"}, "values": {"band_gap_eV": 3.16, "gap_type": "direct", "valence_top_at": "L", "conduction_bottom_at": "L", "least_direct_gap_eV": 3.16}, "ground_state": {"method": "r²SCAN", "program": "dft", "energy_above_hull_meV_per_atom": 35, "band_gap_eV": 1.02, "magnetic_order": "ferromagnetic", "kind_of_order_is_decided_in_this_method": false}, "notes_on_the_results": {"notes": ["Both edges belong to the majority spin.", "The valence bands are as high at X, to within 0.01 eV.", "The remaining notes are on the crystal's structure and ground state.", "The magnetic order is undecided, since an order that lay near or below parallel spins in rougher runs has no final run on this structure.", "A distortion to a lower symmetry shifts atoms by up to 0.03 Å, which is averaged out in the structure that is given."]}, "run_times": {"this_property": ["HSE06 single point with band energies (10 atoms, 50 k-points, bands at 3 k-points, spin-polarised): 15 s on 16 vCPUs (Intel Xeon)."]}}